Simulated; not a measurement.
{"formula": "Sn2AsSe", "space_group": "I4_1/amd", "property": "orbital make-up of the electronic states", "method": {"name": "r²SCAN+rVV10, with Löwdin's projections of the states", "program": "our DFT code", "known_error": "In our tests on 61 crystals, our DFT code and VASP agreed within 0.05 eV on a centre and 1 point on a share nine times in ten, but another choice of orbitals often changes a share by 10 to 60% of itself, and typically moves a centre by 0.1 eV, or by 0.3 for an early metal's d and 0.7 for a metal's p."}, "notes": ["Our DFT code projects the states on free atoms' orbitals, made orthogonal by Löwdin's method, and our own script averages over energy, so counts and shares are approximate.", "A shell's centre is the mean energy of the middle 80% of its filled states, over all its element's atoms, and its marks are the means around their 10% and 90% points. Its count includes its share of the bonds, so a formally empty shell has one too.", "Energies are from the Fermi level, and states are counted down to −17 eV. A shell may have gaps between its marks, so its centre is a mean and needn't be a level. Weight in a distant band can pull a mark far out, and the centre too.", "Densities of states are of both spins, and are converged to about 5%, except beside narrow peaks and in dips. Those at the Fermi level are averaged over about 0.1 eV, so beside a steep edge they take in its tail.", "The rest of the states lies in shells that aren't named, such as most elements' outer s, or in no orbital, as between the atoms.", "These states are calculated without spin–orbit coupling, which would split Se 4p and Sn 5p."], "structure": {"origin_choice": 2, "cell": {"a": 5.792, "c": 11.935}, "sites": [["Sn", "8e", 0, 0.25, 0.1142], ["As", "4a", 0, 0.75, 0.125], ["Se", "4b", 0, 0.25, 0.375]], "relaxed_in": "r²SCAN+rVV10", "starting_structure": "a calculated one from the Alexandria database"}, "values": {"filled_shells": {"Sn 5s": {"electrons_per_atom": 1.7, "centre_eV": -6.41, "lower_mark_eV": -10.2, "upper_mark_eV": -1.1}, "Sn 5p": {"electrons_per_atom": 1.9, "centre_eV": null, "lower_mark_eV": null, "upper_mark_eV": -1.0}, "As 4s": {"electrons_per_atom": 1.7, "centre_eV": -10.96, "lower_mark_eV": -12.1, "upper_mark_eV": -5.5}, "As 4p": {"electrons_per_atom": 3.6, "centre_eV": -3.34, "lower_mark_eV": -7.6, "upper_mark_eV": -0.9}, "Se 4p": {"electrons_per_atom": 4.5, "centre_eV": -3.53, "lower_mark_eV": -6.9, "upper_mark_eV": -1.3}}, "states_at_the_fermi_level_per_eV_per_atom": 0.35, "mean_states_per_eV_per_atom_in_ranges_from_the_fermi_level": {"−1.5 to 0 eV": 0.36, "−0.3 to 0 eV": 0.32, "0 to 0.3 eV": 0.4, "0 to 1.5 eV": 0.26}, "shares_at_the_fermi_level_percent": {"As 4p": 27, "Sn 5p": 27, "Sn 5s": 23, "Se 4p": 17, "As 4s": 2, "the rest": 4}, "states_at_the_fermi_level_per_eV_per_atom_of_its_element": {"Sn 5s": 0.16, "Sn 5p": 0.19, "As 4s": 0.033, "As 4p": 0.38, "Se 4p": 0.23}}, "ground_state": {"method": "r²SCAN+rVV10", "program": "our DFT code", "energy_above_hull_meV_per_atom": 49, "magnetic_order": "none"}, "notes_on_the_results": {"notes": ["Part of Sn 5p lies far down, among the s bands, which pull its lower mark down to −12.4 eV, and can pull its centre too, which comes out at −4.38 eV, so neither is given as a value.", "Within 1.5 eV of the Fermi level the density of states, per eV and atom and averaged over about 0.1 eV, is highest (0.47) at the upper end of that range. Within 1.5 eV of the Fermi level it is lowest (0.044) at +0.85 eV."]}, "run_times": {"this_property": ["Our DFT code, r²SCAN+rVV10 single point with density of states (8 atoms, 7×7×7 k-mesh, 13×13×13 k-mesh for the density of states): 23 s on 16 vCPUs (AMD EPYC)."]}}